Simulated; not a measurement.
{"formula": "LiNbO3", "space_group": "C2/c", "property": "spin–orbit splittings at the band edges", "method": {"name": "r²SCAN with spin–orbit coupling", "program": "dft", "known_error": "In our tests on 11 semiconductors with no atom heavier than tellurium, r²SCAN's split-off energies were typically 5% under the measured ones (in Carrier and Wei, arXiv:cond-mat/0403409), while its gaps are usually too narrow, and its spin splittings have had only one test against measurement (Sakano et al., arXiv:1205.3005)."}, "notes": ["The bands, and so the gap, were made self-consistent with spin–orbit coupling, with no atom moved.", "The crystal has an inversion, which with time reversal keeps every level twofold, so no band's spins are split.", "Coordinates of k are in the reciprocal axes of the conventional cell.", "The remaining notes are on the crystal's structure and ground state.", "In a wide-gap oxide of Ti, V, Nb, Ta, Mo or W, the gap in r²SCAN is typically 0 to 15% below the measured edge of absorption, by our tests."], "values": {"r²SCAN_gap_without_the_coupling_eV": 4.08, "r²SCAN_gap_with_the_coupling_eV": 4.08, "valence_top_at": "near k = (0, 0.38, 0)", "conduction_bottom_at": "zone-boundary point k = (0.5, 0.5, 0)", "valence_spin_splitting_meV": 0, "valence_spin_splitting_coefficient_α_eV_Å": 0, "conduction_spin_splitting_meV": 0, "conduction_spin_splitting_coefficient_α_eV_Å": 0}, "measured": ["Measured on LiNbO3 (R3c): band gap 4.0 eV (approximate).", "Measured on LiNbO3 (ferroelectric, congruent, R3c): optical gap 3.94 eV (UV-VIS absorption).", "Measured on LiNbO3 (R3c): optical gap 3.9 eV (single crystal, 298 K, approximate, absorption edge near 320 nm, undoped, unreduced)."], "structure": {"cell": {"a": 5.592, "b": 8.769, "c": 9.816, "beta": 93.44}, "sites": [["Li", "4e", 0, 0.1309, 0.25], ["Li", "4e", 0, 0.7483, 0.25], ["Nb", "8f", 0.2508, 0.4268, 0.0136], ["O", "8f", 0.0616, 0.0455, 0.6172], ["O", "8f", 0.079, 0.4212, 0.6007], ["O", "8f", 0.194, 0.2493, 0.1245]], "relaxed_in": "r²SCAN", "starting_structure": "a calculated one from the Materials Project"}, "ground_state": {"method": "r²SCAN", "program": "dft", "energy_above_hull_meV_per_atom": 54, "magnetic_order": "none"}, "notes_on_the_results": {"notes": ["Without the coupling, neither edge is a threefold level that lies clear of the other bands, so no split-off energy is given.", "The remaining notes are on the crystal's structure and ground state.", "The crystal lies 54 meV per atom above another structure of this formula, a measured one (COD 2101175) in space group R3c."]}, "run_times": {"this_property": ["r²SCAN+SOC single point with band energies (20 atoms, 42 k-points, with a search for the band edges over many further k-points): 29 s on 16 vCPUs (AMD EPYC)."]}}